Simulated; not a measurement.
{"formula": "C10H12Cl2CuO6", "space_group": "C2/c", "property": "magnetic ordering temperature, exchange couplings and magnons", "method": {"name": "r²SCAN+rVV10 fit to collinear orders' energies, with a classical Monte Carlo", "program": "The DFT code and UppASD 6.0.2", "known_error": "Our tests had too few crystals with such spins to give its error."}, "notes": ["The couplings are from the energies of collinear orders, with the relaxed crystal held. 13 runs were made, in cells of up to 124 atoms. The k-meshes have 18 to 36 points.", "This fit gave KCuF₃ five times its measured temperature, so with spins on Cu its temperatures may be far too high.", "The Curie–Weiss temperature is much rougher than an ordering temperature, and can have the wrong sign where couplings compete.", "A coupling's neighbours are the number of such pairs that an atom of its first site has, on average.", "With the same couplings, quantum spins S would have mean-field and Curie–Weiss temperatures (S + 1)/S times as large as these classical ones.", "The remaining notes are on the crystal's structure and ground state.", "r²SCAN binds monovalent Cu in oxides too weakly against divalent Cu and the metal, by about 0.1 eV for each Cu atom in our test against measurement. So it makes Cu₂O unstable against CuO and Cu, though the real one is stable. r²SCAN binds monovalent Cu in halides too weakly against divalent Cu and the metal, by 0.3 to 0.5 eV for each Cu atom in our tests against measurement. So it makes the real CuCl, CuBr and CuI unstable, and halides with less Cu too stable.", "Without a U, the gap in r²SCAN+rVV10 of a compound with moments on an open d shell can be several times too narrow.", "r²SCAN+rVV10 can choose the wrong magnetic order, or give one to a crystal that really has none."], "caution": "Some of these results are doubtful; see the notes after them.", "values": {"neel_temperature_K": null, "mean_field_temperature_K": 19, "curie_weiss_temperature_K": -19, "model_keeps_the_order": true, "magnon_bandwidth_meV": 9.9, "fastest_magnon_speed_km_per_s": 11, "mean_spins_with_what_they_induce_μB": {"Cu": 1.0}, "chief_couplings": [{"pair": "Cu–Cu", "distance_Å": 5.07, "neighbours": 2, "spins": "parallel", "J_meV": 0.01}, {"pair": "Cu–Cu", "distance_Å": 7.63, "neighbours": 2, "spins": "opposed", "J_meV": -2.45}, {"pair": "Cu–Cu", "distance_Å": 8.4, "neighbours": 2, "spins": "opposed", "J_meV": 0.0}]}, "structure": {"cell": {"a": 17.075, "b": 7.626, "c": 9.987, "beta": 108.81}, "sites": [["Cu", "4e", 0, 0.057, 0.25], ["H", "8f", 0.098, 0.0835, 0.0753], ["H", "8f", 0.129, 0.2166, 0.6567], ["H", "8f", 0.1948, 0.113, 0.8109], ["H", "8f", 0.2026, 0.0772, 0.5094], ["H", "8f", 0.2258, 0.3072, 0.3506], ["H", "8f", 0.2672, 0.0392, 0.1576], ["C", "8f", 0.0303, 0.2861, 0.8244], ["C", "8f", 0.0305, 0.3972, 0.3246], ["C", "8f", 0.0603, 0.4439, 0.8913], ["C", "8f", 0.1668, 0.0998, 0.6964], ["C", "8f", 0.2316, 0.0814, 0.6241], ["O", "8f", 0.0502, 0.1358, 0.8794], ["O", "8f", 0.05, 0.2483, 0.3799], ["O", "8f", 0.115, 0.0524, 0.1752], ["Cl", "8f", 0.1307, 0.4424, 0.0589]], "relaxed_in": "r²SCAN+rVV10", "starting_structure": "a measured one from the Crystallography Open Database"}, "ground_state": {"method": "r²SCAN+rVV10", "program": "dft", "energy_above_hull_meV_per_atom": 262, "magnetic_order": "antiferromagnetic"}, "notes_on_the_results": {"notes": ["They are fitted to E = −Σ J e·e over pairs of unit vectors, so a positive J favours parallel spins. There are 5 couplings, out to 9.4 Å, which take in those of longer bonds. Of the couplings, 2 are too small to tell from none, and taken as none. The fit misses the energies by 0.00 meV per spin, where those energies span 4.9 meV per spin.", "All of one atom's couplings add up to: Cu +4.91 meV. In such a sum each counts as positive where it favours this order. In the model, parallel spins lie 4.9 meV per spin above this order, with the structure held.", "In the model this order is stable against every small turn, so no spiral, canting or other order lies lower.", "In a classical Monte Carlo (UppASD) it orders at 1.4 K, against 19 K in mean field. Its couplings of over a twentieth of the strongest join the spins only into chains. The Monte Carlo's figure then rests on what little holds the order together, and on the shape of the sample that was simulated, so it isn't given as a value. Whether and where the real crystal orders would also depend on quantum fluctuations and on the anisotropy, which is left out.", "The magnons are from linear spin-wave theory without anisotropy. The long waves' speed in the slowest direction couldn't be settled.", "The remaining notes are on the crystal's structure and ground state.", "Its volume ends 8% smaller than in the measured structure from which it began. The calculation leaves out thermal and zero-point expansion."]}, "run_times": {"this_property": ["r²SCAN+rVV10 single point, 13 runs (spin-polarised): from 25 s (62 atoms, 36 k-points) to 56 s (124 atoms, 18 k-points) on 16 vCPUs (AMD EPYC), summing to 9.1 min.", "UppASD, classical Heisenberg Monte Carlo temperature scan with the model's ground state and spin waves (4 spins and 12 couplings per cell, supercells of some thousands of spins): 18 s on 16 vCPUs (AMD EPYC).", "Together these used 2.5 vCPU-hours."]}}